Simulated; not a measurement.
{"formula": "CoAuSe2", "space_group": "P2_1/m", "property": "Bader charges", "method": {"name": "r²SCAN, with Bader's analysis of the density", "program": "our DFT code", "known_error": "In our tests on over 100 crystals, our DFT code's and VASP's mean charges of an element differed by 0.01 e in the median, and by about 0.3 e at most, in perchlorates, where our DFT code's match a calculation with all the electrons."}, "notes": ["A Bader charge is not an oxidation state: in a salt it's usually smaller, and in an alloy it also counts how the atoms share the space.", "Our own script averages the atoms' charges, and gives any maximum of the density on a bond between two like atoms of a non-metal or metalloid to those atoms.", "Electrons between the atoms, as in an electride, count as an atom's unless the density has a maximum there.", "The values leave out spin–orbit coupling."], "caution": "The crystal's structure or ground state is in some doubt; see the notes after the results.", "values": {"mean_charges_e": {"Co": 0.61, "Au": 0.04, "Se": -0.32}, "mean_basin_volumes_Å3": {"Co": 10.2, "Au": 26.6, "Se": 21.1}}, "structure": {"cell": {"a": 6.133, "b": 3.54, "c": 7.55, "beta": 105.71}, "sites": [["Co", "2e", 0.2496, 0.25, 0.0026], ["Au", "2e", 0.7719, 0.25, 0.4989], ["Se", "2e", 0.6409, 0.25, 0.1645], ["Se", "2e", 0.8639, 0.25, 0.8334]], "relaxed_in": "r²SCAN", "starting_structure": "a calculated one from the Alexandria database"}, "ground_state": {"method": "r²SCAN", "program": "our DFT code", "energy_above_hull_meV_per_atom": 0, "magnetic_order": "none"}, "notes_on_the_results": {"notes": ["The remaining notes are on the crystal's structure and ground state.", "The ground state's bands, in r²SCAN, touch or overlap only slightly, and that functional can close a real gap.", "Spin–orbit coupling takes the ground state's density of states at the Fermi level from 0.05 to 0.09 per eV per atom."]}, "run_times": {"this_property": ["Our DFT code, r²SCAN single point with Bader charges (8 atoms, 540 k-points): 19 s on 16 vCPUs (Intel Xeon)."]}}